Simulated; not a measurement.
{"formula": "Sr2Ni(PO4)2", "space_group": "P2_1/c", "property": "surface energy and band edges", "of": {"face": "(1 0 0)", "terminations": ["SrO, with O at 1.03 Å beneath it as cut", "O, with Sr at 0.28 Å beneath it as cut"]}, "method": {"name": "r²SCAN+U (U = 2.4 eV on Ni) on a slab, with HSE06 for the band edges that are marked so", "program": "dft", "known_error": "Magnets with a gap are untested, and on ten faces of other crystals ionisation energies were on average 0.8 eV too low in r²SCAN and 0.4 eV off in HSE06, and up to 1.7 and 1.1 too low. No slab in those tests had a U."}, "notes": ["The slab was started in the crystal's magnetic order, and no other was tried at the face.", "The band edges are the crystal's own, and leave out the face's states in the gap, which either side may hold.", "The moments are sizes, for each element's outermost atoms, however deep those lie. Each is within a sphere whose radius is about 0.4 of its atom's shortest bond, so a change in that bond at the face changes the value by that alone.", "The cut breaks 15.5 Sr–O (2.58 to 2.78 Å) and 4.4 Ni–O (2.04 to 2.10 Å) bonds per nm², for the two new faces together.", "The slab's two sides differ, so its energy and stress are their means, and any pair of numbers is in the order of the terminations.", "With a U, the d or f electrons at a face may have several states, and no other was sought.", "The slab is bare and stoichiometric. A learned potential (PET-OMat) chose its cut and starting positions, from which r²SCAN+U relaxed it, with its middle held. A reconstruction may have been missed.", "The remaining notes are on the crystal's structure and ground state.", "In our tests on oxides of divalent Mn or Ni, the gap in r²SCAN with a U was mostly too narrow, by up to 1.8 eV.", "r²SCAN+U can choose the wrong magnetic order, or give one to a crystal that really has none."], "caution": "The crystal's structure or ground state is in some doubt; see the notes after the results.", "structure": {"cell": {"a": 11.69, "b": 9.978, "c": 9.029, "beta": 97.47}, "sites": [["Sr", "4e", 0.153, 0.1495, 0.6662], ["Sr", "4e", 0.189, 0.727, 0.3382], ["Sr", "4e", 0.494, 0.6155, 0.6957], ["Ni", "2a", 0, 0, 0], ["Ni", "4e", 0.3244, 0.1094, 0.3739], ["P", "4e", 0.043, 0.0678, 0.2889], ["P", "4e", 0.2873, 0.0739, 0.9911], ["P", "4e", 0.374, 0.6011, 0.0625], ["O", "4e", 0.0215, 0.1558, 0.1428], ["O", "4e", 0.0562, 0.5767, 0.7298], ["O", "4e", 0.0633, 0.5824, 0.1308], ["O", "4e", 0.1515, 0.1172, 0.3873], ["O", "4e", 0.1651, 0.0203, 0.9343], ["O", "4e", 0.2948, 0.7073, 0.1155], ["O", "4e", 0.296, 0.1296, 0.1494], ["O", "4e", 0.3152, 0.1882, 0.8846], ["O", "4e", 0.3441, 0.045, 0.6025], ["O", "4e", 0.3572, 0.6019, 0.8883], ["O", "4e", 0.3737, 0.5384, 0.4701], ["O", "4e", 0.4985, 0.6321, 0.1322]], "relaxed_in": "r²SCAN+U (U = 2.4 eV on Ni)", "starting_structure": "a measured one from the Crystallography Open Database", "slab": {"atoms": 156, "thickness_A": 23.2, "surface_cell": {"a": 9.03, "b": 9.98, "gamma": 90.0}}}, "values": {"mean_surface_energy_J_per_m2": 0.8, "ionisation_energy_eV": [5.72, 5.66], "electron_affinity_eV": [1.7, 1.63], "ionisation_energy_hse06_eV": [6.48, 6.41], "electron_affinity_hse06_eV": [1.16, 1.09], "filled_surface_states_above_valence_top_eV": 0.24, "empty_surface_states_below_conduction_bottom_eV": 0.52, "mean_tensile_surface_stress_averaged_over_directions_N_per_m": -0.2, "outer_atoms_move_out_from_slab_middle_A": [{"Sr": -0.31, "O": 0.15}, {"O": 0.01}], "moment_within_spheres_of_topmost_atoms_μB": [{"Ni": 1.67}, {"Ni": 1.69}], "their_moment_within_spheres_in_the_crystal_μB": [{"Ni": 1.71}, {"Ni": 1.72}]}, "ground_state": {"method": "r²SCAN+U", "program": "dft", "energy_above_hull_meV_per_atom": 0, "magnetic_order": "ferrimagnetic", "kind_of_order_is_decided_in_this_method": false}, "notes_on_the_results": {"notes": ["Another cut of this face gives 0.85 J/m².", "The remaining notes are on the crystal's structure and ground state.", "The magnetic order is undecided, since the lowest states are too close to rank with confidence.", "The gap depends on the order: in r²SCAN+U and on the same k-points, another state, with opposed spins and no net moment, has a gap that is 0.06 eV wider."]}, "run_times": {"this_property": ["The learned potential PET-OMat, first guess at the structure, which DFT may not use (78 atoms): 17 s on 4 vCPUs (AMD EPYC).", "The learned potential PET-OMat, screening and relaxations of candidate slabs, 5 runs: from 12 s (at most 96 atoms) to 26 min (at most 200 atoms, 9 faces) on 16 vCPUs, summing to 44 min.", "r²SCAN+U relaxation in a fixed cell, 8 runs (4 k-points, spin-polarised, cell with vacuum): from 73 s (78 atoms, 5 steps) to 30 min (234 atoms, 10 steps) on 16 vCPUs (Intel Xeon), summing to 79 min.", "r²SCAN+U single point, 17 runs (spin-polarised): from 56 s (78 atoms, 3×3×3 k-mesh) to 28 min (234 atoms, 6 k-points, cell with vacuum) on 16 vCPUs (Intel Xeon), summing to 1.8 h.", "r²SCAN+U single point (234 atoms, 24 k-points, spin-polarised, cell with vacuum): 46 min on 32 vCPUs (Intel Xeon).", "r²SCAN+U single point with band energies, 6 runs (spin-polarised): from 23 s (78 atoms, 6 k-points, bands at 1 k-point) to 27 min (234 atoms, 6 k-points, bands at 12 k-points, cell with vacuum) on 16 vCPUs (Intel Xeon), summing to 70 min.", "HSE06 single point with band energies (78 atoms, 4 k-points, bands at 1 k-point, spin-polarised): 1.8 min on 32 vCPUs (Intel Xeon).", "HSE06 single point, 3 runs (4 k-points, spin-polarised, cell with vacuum): from 9.8 min (78 atoms) to 23 min (156 atoms) on 16 vCPUs (Intel Xeon), summing to 54 min.", "Together these used 121 vCPU-hours.", "These runs were for 5 cuts of its faces together."]}}